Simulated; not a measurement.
{"material": "amorphous In₇₇Zn₂₃ oxide", "family": "amorphous oxide semiconductors", "design": {"base": "In", "second": "Zn", "second_percent": 23, "third": null, "third_percent": 0, "fourth": null, "fourth_percent": 0}, "nominal_atomic_percent": {"In": 32.29, "O": 58.07, "Zn": 9.64}, "method": "One cell of this glass, which learned potentials quenched from the melt and DFT then relaxed. One cell's values scatter about the glass's. Springs kept the hot anions from pairing. So fast a quench leaves more disorder than a real glass has, and the composition may really crystallise or unmix. VASP then calculated the cells in r²SCAN+rVV10 at one k-point, without spin. A cell counts as relaxed if no force is over 0.15 eV/Å. A learned potential proposes how the ions follow a strain or a field, and directions in which it slides are pinned. That can leave one cell's modulus a fifth too high. The moduli are Voigt's averages, an upper bound. Neighbours are counted within 1.32 times the cation's usual distance to its three nearest anions, and their means are over the cations. The mean bond length averages each kind of bond's median. The formation energy is from the elements' crystals and molecules, whose runs had their own cutoff and k-meshes, with no correction. The electrons' responses are plain r²SCAN's. ε∞ is from our DFT code, by perturbation theory on a 3×3×3 mesh, with the cells as VASP had relaxed them. The ions' part of κ is VASP's, with Born charges from a finite field at one k-point. The spectrum is VASP's, of independent electrons on a 3×3×3 mesh, with the empty bands raised by HSE06's shift. Tauc's line is fitted where α is 30,000 to 200,000 per cm, and no gap is given where it ends well below the cells' lowest transitions. The index is at 633 nm, from our DFT code's ε∞, with that spectrum's dispersion.", "check_against_measurements": {"summary": "Against measurements on dense films and bulk glasses of oxides and oxynitrides, this method's mean error, and its root-mean-square error in a change, were: density 1% low and 5% (45 cases); Young's modulus 18% low and 21% (29 cases); index 1% high and 3% (34 cases); dielectric constant κ 3% low and 37% (76 cases); Tauc gap 13% low and 23% (31 cases, and 1 with no value). Over amorphous materials of all sorts, they were 1% high and 2% for 50 bond lengths, and 1% high and 13% for 53 coordination numbers. No formation energy or thermal conductivity was compared. Those cases had ε∞ from VASP's finite field at one k-point, so the index and κ with our DFT code's ε∞ haven't been compared with measurements.", "properties": {"density": {"bar": "met", "least_change_taken_as_resolved": "12%"}, "Young's modulus": {"bar": "missed, with an error in a change of 21% (23% among films), against a bar of 11% and 64% for predicting no change", "least_change_taken_as_resolved": "26%"}, "refractive index": {"bar": "missed, with an error in a change of 4.1% among films, against a bar of 3.5% and 19% for predicting no change", "least_change_taken_as_resolved": "7%"}, "dielectric constant κ": {"bar": "missed, with an error in a change of 37% (45% among films), against a bar of 15% and 90% for predicting no change", "least_change_taken_as_resolved": "57%"}, "mean bond length": {"bar": "missed, with an error in a change of 2.7% among films, against a bar of 2% and 22% for predicting no change", "least_change_taken_as_resolved": "4%"}, "mean coordination number": {"bar": "missed, with an error in a change of 13% (15% among films), against a bar of 10% and 69% for predicting no change", "least_change_taken_as_resolved": "17%"}}}, "atoms_in_the_cell": {"In": 32, "O": 57, "Zn": 9}, "density_g_per_cm3": 6.739, "youngs_modulus_gpa": 109.479, "mean_coordination": 5.366, "mean_bond_length_angstrom": 2.139, "formation_energy_ev_per_atom": -1.744, "static_dielectric_constant": 16.304, "refractive_index": 2.231, "bulk_modulus_gpa": 122.585, "shear_modulus_gpa": 40.513, "electronic_dielectric_constant": 4.58, "hse06_gap_between_levels_at_gamma_ev": 2.024, "failures": [], "structure_from_the_learned_potential": {"cubic_cell_side_angstrom": 10.863, "positions_angstrom": {"In": [[2.791, 5.424, 7.591], [5.707, 5.773, 6.143], [6.291, 2.567, 0.564], [5.065, 2.731, 8.086], [10.112, 9.493, 0.02], [3.613, 1.593, 2.005], [7.751, 0.719, 2.818], [8.691, 1.845, 5.687], [10.088, 2.301, 0.269], [5.001, 10.493, 3.934], [4.65, 10.616, 9.358], [7.695, 0.722, 8.655], [2.807, 3.043, 5.216], [8.155, 3.981, 8.471], [1.909, 1.181, 9.685], [4.266, 8.328, 1.531], [5.658, 3.29, 4.29], [2.289, 0.053, 6.69], [2.518, 7.99, 9.564], [10.413, 9.801, 7.61], [5.614, 5.913, 9.665], [4.564, 5.06, 1.928], [10.794, 4.638, 5.764], [8.996, 6.036, 0.371], [2.529, 4.531, 10.585], [4.544, 8.561, 6.939], [7.073, 7.239, 3.633], [7.115, 9.088, 0.496], [7.599, 9.357, 6.094], [8.271, 4.086, 2.806], [0.697, 4.046, 2.6], [2.842, 6.209, 4.169]], "O": [[5.939, 1.406, 9.675], [3.2, 0.412, 0.186], [6.844, 5.707, 7.858], [4.232, 7.121, 8.486], [8.788, 0.147, 6.933], [7.342, 7.195, 10.348], [1.512, 2.13, 2.36], [3.605, 9.734, 5.43], [5.161, 9.122, 10.665], [8.972, 8.259, 7.283], [9.365, 5.655, 9.16], [3.899, 4.312, 3.762], [1.538, 4.61, 4.462], [0.323, 0.417, 0.162], [4.224, 1.67, 4.114], [8.068, 6.085, 2.211], [1.609, 3.78, 7.018], [0.366, 6.462, 6.588], [3.981, 3.283, 0.773], [1.266, 7.499, 3.739], [0.697, 0.721, 8.04], [9.982, 4.254, 1.162], [1.927, 5.402, 1.591], [6.221, 8.766, 2.432], [0.348, 8.603, 9.16], [6.228, 3.869, 2.221], [8.302, 2.182, 1.389], [3.516, 1.298, 8.141], [1.048, 3.06, 9.976], [3.422, 10.01, 2.689], [7.056, 2.432, 7.367], [6.825, 4.18, 10.147], [3.686, 6.511, 6.046], [6.027, 9.975, 7.706], [6.895, 10.672, 4.609], [0.687, 10.084, 2.891], [1.551, 1.43, 5.317], [9.605, 3.362, 6.877], [2.26, 8.431, 0.707], [9.174, 2.237, 9.274], [4.67, 3.738, 6.243], [4.245, 6.29, 0.305], [6.825, 5.253, 4.537], [7.508, 2.488, 4.148], [8.688, 9.97, 1.672], [1.682, 6.058, 9.282], [3.063, 9.568, 8.292], [8.364, 9.954, 9.799], [0.773, 9.451, 5.941], [9.952, 3.862, 3.998], [5.753, 0.917, 1.913], [4.439, 6.889, 3.044], [4.036, 4.357, 8.967], [10.282, 7.611, 0.87], [8.894, 8.285, 4.474], [6.153, 7.848, 5.635], [9.538, 0.682, 4.084]], "Zn": [[1.061, 7.2, 1.754], [0.542, 1.04, 3.708], [10.659, 7.801, 5.304], [9.738, 9.557, 3.307], [1.815, 10.293, 1.329], [10.815, 6.727, 8.476], [2.015, 9.319, 4.151], [0.192, 2.679, 8.06], [8.059, 7.215, 8.531]]}}, "structure_relaxed_by_dft": {"cubic_cell_side_angstrom": 10.844, "positions_angstrom": {"In": [[2.775, 5.406, 7.561], [5.691, 5.772, 6.139], [6.28, 2.569, 0.557], [5.045, 2.733, 8.067], [10.105, 9.465, 0.027], [3.607, 1.588, 2.006], [7.729, 0.712, 2.812], [8.66, 1.835, 5.673], [10.064, 2.293, 0.269], [4.988, 10.477, 3.945], [4.638, 10.602, 9.35], [7.663, 0.703, 8.621], [2.791, 3.022, 5.202], [8.137, 3.968, 8.446], [1.904, 1.176, 9.669], [4.258, 8.323, 1.547], [5.644, 3.292, 4.29], [2.288, 0.047, 6.683], [2.547, 7.965, 9.568], [10.4, 9.783, 7.616], [5.609, 5.915, 9.651], [4.546, 5.059, 1.917], [10.782, 4.633, 5.767], [8.958, 6.01, 0.358], [2.513, 4.513, 10.561], [4.542, 8.549, 6.933], [7.022, 7.234, 3.616], [7.102, 9.075, 0.487], [7.605, 9.331, 6.071], [8.241, 4.1, 2.808], [0.694, 4.048, 2.599], [2.844, 6.197, 4.159]], "O": [[5.924, 1.412, 9.655], [3.209, 0.419, 0.184], [6.841, 5.69, 7.838], [4.246, 7.109, 8.465], [8.785, 0.139, 6.912], [7.332, 7.196, 10.31], [1.507, 2.132, 2.35], [3.609, 9.714, 5.432], [5.143, 9.102, 10.648], [8.986, 8.227, 7.252], [9.353, 5.633, 9.133], [3.878, 4.293, 3.736], [1.535, 4.601, 4.459], [0.325, 0.413, 0.161], [4.223, 1.666, 4.118], [8.009, 6.091, 2.185], [1.603, 3.746, 7.003], [0.427, 6.444, 6.595], [3.964, 3.274, 0.764], [1.257, 7.474, 3.742], [0.695, 0.717, 8.024], [9.966, 4.253, 1.158], [1.944, 5.394, 1.596], [6.205, 8.793, 2.437], [0.376, 8.592, 9.159], [6.206, 3.868, 2.212], [8.285, 2.175, 1.384], [3.506, 1.296, 8.112], [1.033, 3.05, 9.959], [3.404, 10.004, 2.692], [7.028, 2.425, 7.331], [6.837, 4.198, 10.145], [3.67, 6.519, 6.034], [6.038, 9.966, 7.707], [6.881, 10.671, 4.628], [0.675, 10.036, 2.877], [1.561, 1.393, 5.281], [9.567, 3.367, 6.852], [2.259, 8.417, 0.718], [9.144, 2.221, 9.253], [4.642, 3.756, 6.236], [4.238, 6.316, 0.308], [6.803, 5.251, 4.523], [7.492, 2.491, 4.135], [8.673, 9.946, 1.664], [1.698, 6.043, 9.271], [3.06, 9.547, 8.285], [8.365, 9.935, 9.771], [0.789, 9.417, 5.943], [9.924, 3.895, 3.995], [5.74, 0.921, 1.906], [4.468, 6.882, 3.061], [4.033, 4.36, 8.958], [10.261, 7.57, 0.846], [8.867, 8.248, 4.467], [6.137, 7.847, 5.623], [9.514, 0.673, 4.076]], "Zn": [[1.052, 7.188, 1.757], [0.535, 1.017, 3.678], [10.642, 7.774, 5.307], [9.712, 9.521, 3.302], [1.812, 10.274, 1.326], [10.811, 6.718, 8.481], [2.004, 9.299, 4.16], [0.166, 2.667, 8.046], [8.059, 7.187, 8.491]]}}, "run_times": ["melt and quench on the learned potential PET-MAD-S 1.6, 4 runs (98 to 100 atoms): 2,101 to 3,809 s each on 16 vCPUs (AMD EPYC, Intel Xeon).", "r²SCAN response to a field in our DFT code, 4 runs (98 to 100 atoms): 29 to 35 s each on one H100."]}